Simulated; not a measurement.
{"formula": "BaAg2SnSe4", "space_group": "I222", "property": "point defect", "of": {"defect": "F on Se's site"}, "method": {"name": "HSE06 supercell at one k-point, with the atoms held where r²SCAN+rVV10 left them after a search in PBEsol, and corrected for its size", "program": "VASP 6.6.1, with our DFT code for the band gap and the permittivities, and pydefect 0.10.1 for the correction"}, "notes": ["Charges from +1 to −1 were calculated, in a supercell of 48 atoms whose images lie 11.2 Å apart. There, at one mean-value k-point, away from Γ, VASP relaxed eleven defect structures with PBEsol, and then, with r²SCAN+rVV10, the best at each charge that the defect held. A relaxation stops, often at its first step in the second functional, once it is predicted to gain under 4 meV more in the first or 8 meV in the second, and that gain is counted. One that runs out of steps may have up to 50 meV left. The size correction (after Kumagai and Oba) uses a static permittivity of 10.6 to 14.5 by axis.", "VASP then ran HSE06 on three of the defect's structures and on the perfect cell, with the atoms held. Those are the states that were stable in r²SCAN or might become so, and the hybrid hasn't tested any other charge. The valence-band top is the perfect cell's highest level, moved by r²SCAN's step from its k-point to the true top, and the gap of 0.9 eV is HSE06's by our DFT code. These values leave out spin–orbit coupling, which hardly changes the ground state's gap.", "Only the nearest neighbours are listed, so longer bonds may be left out.", "The remaining notes are on the crystal's structure and ground state.", "r²SCAN+rVV10 puts Cu's and Ag's filled d levels too high, so such a compound's gap is typically 0.6 to 1.1 eV too narrow, and can close."], "caution": "Some of these results are doubtful; see the notes after them.", "values": {"host_band_gap_eV": 0.87, "stable_charges": [1, -1], "further_charges_may_be_stable": true, "transition_levels": [{"charges": "+1/-1", "above_valence_band_eV": 0.18, "below_conduction_band_eV": 0.68}]}, "structure": {"cell": {"a": 7.14, "b": 7.463, "c": 8.339}, "sites": [["Ag", "4i", 0, 0, 0.3208], ["Ba", "2b", 0.5, 0, 0], ["Sn", "2d", 0, 0.5, 0], ["Se", "8k", 0.205, 0.3019, 0.1738]], "relaxed_in": "r²SCAN+rVV10", "starting_structure": "a measured one from the Crystallography Open Database"}, "ground_state": {"method": "r²SCAN+rVV10", "program": "our DFT code", "energy_above_hull_meV_per_atom": 0, "magnetic_order": "none"}, "notes_on_the_results": {"notes": ["As the Fermi level rises through the gap, the defect's charge goes from +1 to −1. (+1/−1) lies 0.18 eV above the valence-band top and 0.68 eV below the conduction-band bottom. It takes more than one electron at once (negative U), and there the charge 0 lies 0.15 eV higher by a hydrogen-like estimate.", "Counting from the valence-band top, the study from r²SCAN+rVV10's energies, in the same gap, has (+1/0) at 0.03 eV; (0/−1) shallow, about 0.032 eV from the valence-band top by a hydrogen-like model.", "At a charge of +1, it has 1 Sn at 2.03 Å and 1 Ba at 2.83 Å, where Se had 1 Sn at 2.54 Å, 2 Ag at 2.57 to 2.95 Å and 2 Ba at 3.42 Å (of which 2 Ag are now 2.89 to 3.55 Å away and 1 Ba is now 4.34 Å away), and lies 0.9 Å off the site. At a charge of −1, it has 1 Ag at 2.32 Å, 1 Ba at 2.46 Å and 1 Sn at 2.56 Å, where Se had 1 Sn at 2.54 Å, 2 Ag at 2.57 to 2.95 Å and 2 Ba at 3.42 Å (of which 1 Ag is now 3.94 Å away and 1 Ba is now 4.74 Å away), and lies 1.3 Å off the site, and one Sn atom has moved 0.7 Å towards the defect's site.", "In HSE06 some of the charge is in a band at a charge of 0, so that state is left out.", "A charge of 0 came out stable in r²SCAN, and here its energy is only an estimate, so the level that skips it may be false."], "on_the_method": {"known_error": "Twenty donors' levels were 0.13 eV from measured ones on average, but the eight deeper than 0.1 eV were 0.3 off and the worst 1.2."}}, "run_times": {"this_property": ["Our DFT code, r²SCAN single point, 2 runs (8 atoms): 7 s (45 k-points) and 13 s (192 k-points) on 4 vCPUs (AMD EPYC).", "Our DFT code, r²SCAN single point with band energies, 2 runs (8 atoms, 108 k-points): 13 s (bands at 8 k-points) and 33 s (bands at 95 k-points) on 4 vCPUs (AMD EPYC).", "Our DFT code, HSE06 single point with band energies (8 atoms, 4×4×4 k-mesh, bands at 2 k-points): 62 s on 16 vCPUs (AMD EPYC).", "Our DFT code, HSE06 single point (8 atoms, 4×4×4 k-mesh): 48 s on 16 vCPUs (AMD EPYC).", "Our DFT code, r²SCAN single point with band energies (8 atoms, 96 k-points, bands at 4 k-points): 14 s on 4 vCPUs (AMD EPYC).", "Our DFT code, r²SCAN DFPT Γ-point phonons, permittivity and Born charges with their ground state (8 atoms, 192 k-points, 8×8×8 k-mesh for the density and further k-points of its own for the field's response): 1.9 min on 16 vCPUs (AMD EPYC).", "pydefect, finite-size charge corrections, 12 runs: 2 to 4 s each on 4 vCPUs (AMD EPYC), summing to 36 s.", "Its runs, timed or not, include those on the perfect crystal, and the semilocal search for the defect's structures."]}}